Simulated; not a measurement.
{"formula": "RbSrYCl6", "space_group": "P-31c", "property": "relaxed structure and formation energy", "method": {"name": "r²SCAN+rVV10", "program": "dft"}, "notes": ["A learned potential took the relaxation's first steps, and DFT finished it. No distortion of lower symmetry was looked for, except any that an order of spins or orbitals brings, so the crystal may be unstable against one.", "The hull is built from a list of measured and predicted phases of these elements, in the same method. Most of those were relaxed by a learned potential and then loosely by DFT, which in a few left the potential's cell as it was.", "In our tests the cohesive energies of 22 transition metals missed by 0.4 eV per atom on average, and a compound carries its elements' errors in proportion.", "Our list of phases has no other structure of this formula, so none was compared.", "The gap of a halide in r²SCAN+rVV10 is typically 25 to 35% too narrow, by our tests."], "values": {"formation_energy_eV_per_atom": -2.677, "energy_above_hull_meV_per_atom": 53, "cohesive_energy_eV_per_atom": 4.34, "band_gap_eV": 5.91, "gap_is_direct": false, "least_direct_gap_eV": 5.93, "density_g_per_cm3": 2.6, "volume_Å3_per_atom": 33.66, "magnetic_order": "none", "dimensions_of_bonding": 3, "is_polar": false, "nearest_neighbours_Å": {"Y–Cl": 2.64, "Sr–Cl": 2.88, "Rb–Cl": 3.24}, "neighbours": {"Rb": "6 Cl at 3.24 Å [RbCl₆ octahedron, angles 86 to 94°]", "Sr": "6 Cl at 2.88 Å [SrCl₆ octahedron, angles 76 to 95°]", "Y": "6 Cl at 2.64 Å [YCl₆ octahedron, angles 85 to 95°]", "Cl": "1 Y at 2.64 Å, 1 Sr at 2.88 Å and 1 Rb at 3.24 Å"}, "lowest_mixture_of_other_formulas": [{"formula": "RbY2Cl7", "space_group": "Pnma", "share_of_atoms": 0.37, "formation_energy_eV_per_atom": -2.672, "structure_is_from": "the Materials Project"}, {"formula": "SrCl2", "space_group": "Pnma", "share_of_atoms": 0.333, "formation_energy_eV_per_atom": -2.932, "structure_is_by_analogy": true}, {"formula": "Rb2YCl5", "space_group": "Pnma", "share_of_atoms": 0.296, "formation_energy_eV_per_atom": -2.575, "structure_is_from": "Alexandria"}], "energy_above_that_mixture_meV_per_atom": 53}, "structure": {"cell": {"a": 7.32, "c": 13.058}, "sites": [["Rb", "2b", 0, 0, 0], ["Sr", "2c", "1/3", "2/3", 0.25], ["Y", "2d", "2/3", "1/3", 0.25], ["Cl", "12i", 0.0248, 0.385, 0.634]], "relaxed_in": "r²SCAN+rVV10", "before_relaxation": {"source": "a calculated one from the Alexandria database", "space_group": "P-31c", "cell": {"a": 7.393, "c": 13.934}, "sites": [["Rb", "2b", 0, 0, 0], ["Sr", "2c", "1/3", "2/3", 0.25], ["Y", "2d", "2/3", "1/3", 0.25], ["Cl", "12i", 0.0254, 0.3839, 0.6409]]}}, "notes_on_the_results": {"notes": ["Through its 6 Cl, Sr shares edges with 3 Y. Through its 6 Cl, Y shares edges with 3 Sr. That count leaves out Rb.", "The formation energy is relative to bcc Rb, fcc Sr (ferromagnetic in r²SCAN+rVV10, unlike the real metal; the moments lower that metal by about 8 meV per Sr atom), hcp Y (ferromagnetic in r²SCAN+rVV10, unlike the real metal; the moments lower that metal by about 40 meV per Y atom) and Cl₂ molecules.", "The SrCl₂ in the mixture lies 9 meV per atom below a measured form, which is in space group Fm-3m (COD 1541509).", "No moments survive from a start with parallel spins.", "The band gap is indirect, from a point near k = (0.22, 0, 0) to M. At their nearest, the two edges' k-points lie 0.28 Å⁻¹ apart. The least direct gap lies at M. Here k is in the reciprocal axes of the conventional cell."], "on_the_method": {"known_error": "On compounds with a large volume per atom in our tests, it missed measured formation enthalpies by 0.06 eV per atom and volumes by 1.7% on average. Its competing phases and elements may have used any of our builds. Put on one zero, their energies agreed within 0.13 meV per atom in nine of ten, but about one magnetic run in fifty ended in another state."}}, "run_times": {"relaxation_and_ground_state": ["The learned potential PET-MAD, first guess at the structure, which DFT may not use (18 atoms): 11 s on 4 vCPUs (AMD EPYC).", "r²SCAN+rVV10 single point, 2 runs (18 atoms): 6 s (75 k-points) and 10 s (32 k-points, spin-polarised) on 16 vCPUs (AMD EPYC).", "r²SCAN+rVV10 relaxation, 2 runs (18 atoms, 32 k-points): 8 s (2 steps) and 13 s (7 steps) on 16 vCPUs (AMD EPYC).", "r²SCAN+rVV10 single point with band energies, 2 runs (18 atoms, 32 k-points): 9 s (bands at 18 k-points) and 10 s (bands at 26 k-points) on 16 vCPUs (AMD EPYC).", "Together these used 16 vCPU-minutes."]}}